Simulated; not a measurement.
{"formula": "KYS2", "space_group": "R-3m", "property": "dielectric response", "method": {"name": "r²SCAN perturbation theory for the field, and r²SCAN+rVV10 finite displacements for the vibrations, at 0 K", "program": "dft", "known_error": "In our tests against measurements, in r²SCAN, electronic permittivities of main-group and closed-shell compounds were typically 4% too high (65 crystals), and static ones under 20 were 4% off (85, mostly measured at room temperature)."}, "notes": ["The indices and the reflectance, at normal incidence, hold well below the gap and above the vibrations, and the polarisability is by Clausius and Mossotti's relation. A single permittivity is a mean over directions, and the single index and the reflectance follow from the mean electronic permittivity. The principal indices are listed lowest first, and the birefringence is their spread.", "Tensors have x along a and y in the plane of a and b, and a Born tensor is that of the atom at its site's listed position, with a row for each direction of the field.", "The listed frequencies are harmonic, at Γ and transverse, with each degenerate set given once. Stability away from Γ wasn't calculated.", "The remaining notes are on the crystal's structure and ground state.", "The gap in r²SCAN+rVV10 is typically 20 to 30% too narrow, by our tests."], "values": {"static_permittivity": 10.6, "electronic_permittivity": 4.46, "ionic_permittivity": 6.14, "refractive_index": 2.11, "principal_refractive_indices": [1.945, 2.19, 2.19], "birefringence": 0.244, "reflectance_below_the_gap": 0.128, "electronic_polarisability_Å3_per_formula_unit": 13.0, "static_permittivity_tensor": [[12.5, 0, 0], [0, 12.5, 0], [0, 0, 6.89]], "electronic_permittivity_tensor": [[4.79, 0, 0], [0, 4.79, 0], [0, 0, 3.78]], "born_charges_e": [{"site": "K", "mean": 1.23, "tensor": [[1.0, 0, 0], [0, 1.0, 0], [0, 0, 1.67]]}, {"site": "Y", "mean": 3.4, "tensor": [[4.15, 0, 0], [0, 4.15, 0], [0, 0, 1.9]]}, {"site": "S", "mean": -2.31, "tensor": [[-2.58, 0, 0], [0, -2.58, 0], [0, 0, -1.78]]}], "infrared_active_frequencies_cm-1": [112, 175, 200, 272], "permittivity_that_each_adds": [0.01, 0.61, 5.1, 0.42], "other_optical_frequencies_cm-1": [215, 277], "highest_polar_longitudinal_frequency_cm-1": 323}, "structure": {"cell": {"a": 4.025, "c": 21.805}, "sites": [["K", "3a", 0, 0, 0], ["Y", "3b", 0, 0, 0.5], ["S", "6c", 0, 0, 0.2348]], "relaxed_in": "r²SCAN+rVV10", "starting_structure": "a measured one from the Crystallography Open Database"}, "ground_state": {"method": "r²SCAN+rVV10", "program": "dft", "energy_above_hull_meV_per_atom": 0, "magnetic_order": "none"}, "notes_on_the_results": {"notes": ["Of the 6.14 that the ions add to the mean permittivity, 5.10 comes from the vibration at 200 cm⁻¹ (kinetic energy 66% S and 29% Y) and 0.61 from that at 175 cm⁻¹ (79% K and 13% S). The polar vibrations' mean frequency, weighted by what each adds and taken over inverse squares, is 200 cm⁻¹.", "The lowest optical vibration's kinetic energy is 75% K and 24% Y, and the highest one's 100% S.", "The structure's symmetry forbids piezoelectricity."]}, "run_times": {"this_property": ["r²SCAN+rVV10 finite-difference Γ-point phonons with their ground state (4 atoms, 108 k-points): 15 s on 4 vCPUs (AMD EPYC).", "r²SCAN DFPT permittivity and Born charges with their ground state (4 atoms, 108 k-points, further k-points of its own for the field's response): 25 s on 4 vCPUs (AMD EPYC).", "Together these used 2.7 vCPU-minutes."]}}